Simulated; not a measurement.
{"formula": "Ba3ZnNb2O9", "space_group": "P-3m1", "property": "Bader charges", "method": {"name": "r²SCAN, with Bader's analysis of the density", "program": "our DFT code", "known_error": "In our tests on over 100 crystals, our DFT code's and VASP's mean charges of an element differed by 0.01 e in the median, and by about 0.3 e at most, in perchlorates, where our DFT code's match a calculation with all the electrons."}, "notes": ["Sites are numbered by element in the order of the structure's list, and are given only where an element's atoms differ by 0.05 e or more.", "A Bader charge is not an oxidation state: in a salt it's usually smaller, and in an alloy it also counts how the atoms share the space.", "Our own script averages the atoms' charges, and gives any maximum of the density on a bond between two like atoms of a non-metal or metalloid to those atoms.", "The remaining notes are on the crystal's structure and ground state.", "In a wide-gap oxide of Ti, V, Nb, Ta, Mo or W, the gap in r²SCAN is typically 0 to 15% below the measured edge of absorption, by our tests."], "structure": {"cell": {"a": 5.789, "c": 7.11}, "sites": [["Ba", "1a", 0, 0, 0], ["Ba", "2d", "1/3", "2/3", 0.3353], ["Zn", "1b", 0, 0, 0.5], ["Nb", "2d", "1/3", "2/3", 0.8227], ["O", "3e", 0.5, 0, 0], ["O", "6i", 0.1722, 0.8278, 0.6757]], "relaxed_in": "r²SCAN", "starting_structure": "a calculated one from the Materials Project"}, "values": {"mean_charges_e": {"Ba": 1.59, "Zn": 1.39, "Nb": 2.8, "O": -1.31}, "charges_of_unlike_sites_e": {"O1": -1.35, "O2": -1.29}, "mean_basin_volumes_Å3": {"Ba": 21.4, "Zn": 8.8, "Nb": 8.9, "O": 12.8}}, "ground_state": {"method": "r²SCAN", "program": "our DFT code", "energy_above_hull_meV_per_atom": 0, "magnetic_order": "none"}, "run_times": {"this_property": ["Our DFT code, r²SCAN single point with Bader charges (15 atoms, 243 k-points): 14 s on 4 vCPUs (AMD EPYC)."]}}